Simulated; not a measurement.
{"formula": "Ga2SbP", "space_group": "I-42d", "property": "elastic stiffness", "method": {"name": "r²SCAN, from the stresses under strains of about 1% with the atoms relaxed, at 0 K", "program": "dft", "known_error": "In our tests of r²SCAN on semiconductors and insulators without moments, the bulk modulus was typically 6% from the measured one (167 crystals), and the shear modulus 4%, mostly too high (57)."}, "notes": ["The constants are the independent ones, in Voigt's notation, with x along a and y in the plane of a and b.", "The first three moduli are a polycrystal's, as Hill's means of Reuss's and Voigt's bounds, and they give the sound speeds and the Debye temperature. The hydrostatic bulk modulus is a single crystal's, in the limit of zero pressure. The minimum conductivity is Cahill's estimate of what vibrations alone would carry in the same solid fully disordered, at high temperature, and isn't the crystal's.", "An elastically stable crystal can still have unstable vibrations.", "The values leave out spin–orbit coupling.", "The remaining notes are on the crystal's structure and ground state.", "The gap in r²SCAN is typically 20 to 30% too narrow, by our tests.", "With spin–orbit coupling a gap in r²SCAN is usually too narrow, so it needn't be nearer the real one than the gap without."], "structure": {"cell": {"a": 5.795, "c": 11.494}, "sites": [["Ga", "8d", 0.2872, 0.25, 0.125], ["Sb", "4a", 0, 0, 0], ["P", "4b", 0, 0, 0.5]], "relaxed_in": "r²SCAN", "starting_structure": "a calculated one from the Alexandria database"}, "values": {"bulk_modulus_GPa": 68.1, "shear_modulus_GPa": 44.9, "young_modulus_GPa": 110, "poisson_ratio": 0.23, "elastically_stable": true, "elastic_constants_GPa": {"C11": 112, "C12": 46.0, "C13": 47.3, "C33": 109, "C44": 57.0, "C66": 55.6}, "density_g_per_cm3": 5.03, "hydrostatic_bulk_modulus_GPa": 68.1, "bulk_modulus_bounds_GPa": [68.1, 68.1], "shear_modulus_bounds_GPa": [43.2, 46.7], "universal_anisotropy_index": 0.41, "bulk_over_shear_modulus": 1.52, "young_moduli_along_x_y_z_GPa": [83.8, 83.8, 80.6], "linear_compressibilities_along_x_y_z_per_TPa": [4.86, 4.86, 4.96], "longitudinal_sound_speed_km_per_s": 5.05, "transverse_sound_speed_km_per_s": 2.99, "mean_sound_speed_km_per_s": 3.31, "debye_temperature_K": 341, "minimum_lattice_thermal_conductivity_W_per_m_K": 0.73}, "ground_state": {"method": "r²SCAN", "program": "dft", "energy_above_hull_meV_per_atom": 37, "magnetic_order": "none"}, "run_times": {"this_property": ["r²SCAN relaxation in a fixed cell for the elastic constants, 2 runs (8 atoms, 5×5×5 k-mesh, 4 steps): 12 s each on 16 vCPUs (AMD EPYC).", "r²SCAN relaxation in a fixed cell for the elastic constants, 2 runs (8 atoms, 5×5×5 k-mesh, 4 steps): 24 to 27 s each on 4 vCPUs (AMD EPYC).", "Together these used 9.8 vCPU-minutes."]}}